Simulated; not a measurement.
{"title": "A matched pair for the selective deposition of HfO₂: HfCl₄, with PhPO₃H₂ as the inhibitor, on W(110) and on SiO₂", "precursor": "HfCl₄ [hafnium tetrachloride]", "inhibitor": "PhPO₃H₂ [phenylphosphonic acid]", "series": ["Selective deposition: HfCl₄ [hafnium tetrachloride], after each inhibitor, on two surfaces. The first is bare W(110), and the second is amorphous SiO₂ with 4.1 OH per nm²"], "method": "Plane-wave PAW DFT, on periodic slabs. Learned potentials quenched any glass and proposed the poses and paths, and r²SCAN+rVV10 refined the lowest, so it gives the structures, bond lengths and charges. The other functionals' energies are single points on those structures, with hybrids only where the slab has a gap. A lower pose or path may exist, and only a few sorts of first reaction were searched. On a layer those were up to three sorts at what is left of the surface, and one attack on the inhibitor.", "known_errors": "Such calculations failed our test of whether they predict a measured selectivity. A kinetic rule, which we fixed beforehand, turned their energies into a call of growth on one surface, on the other, or with no selectivity. It was right for 22 of 50 published cases (44%), where always saying “no selectivity” is right for 25. Of the 25 selective cases it got 6 and had 3 backwards, and it called 9 of the other 25 selective. Where all the functionals agreed it was right for 19 of 38. On 24 further cases it got 11, as does that same guess. This tests the slabs, the energies and that rule together, and says nothing of any one energy's accuracy. The simpler comparisons of rates that are given here weren't tested themselves, and neither they nor the methods' agreement should be read as a forecast of whether or where a film grows. Each surface is one small, ideal patch, which is taken to stay as it is. A rate is that of the most reactive site that was found, however scarce, so a face with few such sites can seem as reactive as one with many. Steps, grain boundaries, dirt, later reactions, the precursor's decomposition in the gas and the growth of nuclei are left out, so a ratio of first steps' rates isn't a film's selectivity. This method's transition states missed our check against measurements: r²SCAN+rVV10 put 18 of 19, mostly of small molecules on silicon and metals, lower against the gas than experiments do, and was off by 0.38 eV on average (76% of their mean size, or 3.7 decades in a rate at 250 °C), and rev-vdW-DF2 by 0.30 eV (59%). A second check judged r²SCAN+rVV10's mean errors by pass marks that we fixed beforehand. Its measurements are mostly of small molecules, and its desorptions mostly of weakly bound ones, near 200 K. The 55 free-energy barriers to desorption from metals were 22% off, mostly too high, which passes, but is no better than guessing one value for all (rev-vdW-DF2 was 30% off, mostly too low, and misses). Without Au and Ag r²SCAN+rVV10's error is 32%, which would miss. The 31 on bare oxides and graphite were 18% off, which passes (rev-vdW-DF2 was 29% off, and misses). The 20 prefactors of desorption were 1.5 decades off, mostly too high, which only just passes, but is no better than guessing one value for all. The 16 free-energy barriers to a first reaction on metals were 26% off, mostly too low, which misses (rev-vdW-DF2 was 26% off, mostly too low, and misses). The 14 free-energy barriers to a layer's decomposition on metals were 51% off, mostly too high, which misses, and is no better than guessing one value for all (rev-vdW-DF2 was 50% off, and misses). The worst was four times too high, in a perfect layer that left its fragments no free site, and 3 more layers gave no value. The 10 chances that a precursor reacts at a collision were 4.2 decades off, too high in 8, which misses, and is no better than guessing one value for all (rev-vdW-DF2 was 4.0 decades off, too high in 8, and misses). About half of those references are our estimates from the dose that saturates a face, whereas the calculation is for its best site. The 12 chances that H₂ or CH₄ reacts at a collision with a metal were 1.6 decades off, too high in 12, which passes (rev-vdW-DF2 was 1.0 decades off, too high in 10, and passes). The 43 full layers' densities were 27% off, which misses. On metals the outcome was right for 42 of 43 molecules that react on heating, and 18 of 27 that leave whole, which misses. Another 5 of its slowest cases hadn't ended. No rate was checked for a precursor of Mo, Ru or Hf, on a native oxide, or for any precursor on a layer. The SiO₂ slab isn't in its lowest form. The values here count from the slab as it was prepared, unless they say otherwise.", "definitions": "Energies are electronic ones, in eV, with no zero-point term. A binding energy, a top and a reaction energy count from the surface and the molecule apart, and are negative where they lie lower. A reaction's top is its highest saddle, or what stands in for one, and its products may lie higher still. Its barrier is that top above the whole molecule's bound state, as it's given. No barrier was searched between that state and the gas or a path's start, so the desorption barrier is taken as the binding's size. A reaction's values are those of the site where its path was followed, and its product may lie lower at another. A table of the fastest reaction's rates takes each method's own fastest at each temperature. But on a layer each reaction's way in from the gas was followed too, and gives the top where it's the harder step. A layer's loss counts from the intact layer, with any co-reactant apart. It's that of one of the better-held molecules, so a weaker one may go sooner, and the last ones later. A method that has no value for it is given r²SCAN+rVV10's in the fates. Those and the uptakes are a freshly dosed layer's, before any co-reactant. A star marks what is bound to the surface, and ·H a molecule or ligand that has taken up a hydrogen.", "rates": {"about": "Rates are by transition-state theory, from each named method's energies on r²SCAN+rVV10's structures, with a value for each temperature. The spread is the range of the methods' logarithms. rev-vdW-DF2 and optB88-vdW are close kin, so their agreement shows little. Gases are ideal, with their translation, rigid rotation, symmetry number and spin. Calculated vibrations are r²SCAN+rVV10's harmonic ones, of the whole molecule and of the surface's light atoms that it engages. A small imaginary one counts as real, and any under 50 cm⁻¹ is raised to that. Vibrations from the clean face are r²SCAN+rVV10's harmonic ones for the same sort of state without the inhibitor, so they leave out any entropy that crowding takes. Estimated vibrations come from a rule of ours, which turns a gas's rigid motions into soft vibrations and is fitted to calculated ones, so their prefactors are only typical ones. On 919 calculated states, most of them outside that fit, it misses the free energy's thermal part by 12% on average (about 13-fold in a rate at 280 °C), and by far more with bulky ligands, so it's shifted to match a like calculated state where there is one. Every site is taken to cover 0.2 nm², to match the calculated one, to ignore its neighbours and to trap each molecule that strikes it while it's empty. Desorption follows from that by detailed balance. “At once” marks a constant over kT/h, about 10¹³ s⁻¹, where this theory fails and no spread is given. A reaction's rate is how fast an unreacted site is converted for good, if that were its only reaction. A product can fall back until its by-product leaves, or until a further step uses it up, which is assumed to take a second. Only the time that a site spends unreacted is counted, so a rate can exceed that step's. A reaction with no barrier, whose product lies below the bound molecule, is taken straight from the gas, with no wait as that molecule, so its rate is an upper limit. A layer's group that leaves as a molecule counts as lost only once it's in the gas. An H atom that splits off an arriving molecule on a metal is assumed not to return. The rate includes the wait for a molecule, so it can't exceed the collisions, and methods that all reach that limit may still differ on the barrier. Tunnelling, other conformers and a weakly bound molecule's free gliding are left out, so the spread isn't the whole error. These are single steps on an ideal face, and not rates of growth.", "celsius": [150, 250, 350], "pressures_Pa": {"precursor": 10, "inhibitor": 100}}, "surfaces": {"W(110)": {"is": "bare W(110)", "work_function_eV": {"r²SCAN+rVV10": 4.99}}, "SiO₂": {"is": "amorphous SiO₂ with 4.1 OH per nm²", "note": "This is one patch of 1.5 nm² of one glass, whose sites differ from each other and from other patches'. It has strained small rings, and hollows about 5 Å deep.", "slab's_band_edges_from_the_vacuum_eV": {"r²SCAN+rVV10": {"highest_filled": -8.15, "lowest_empty": -1.93}, "HSE06-D3(BJ)": {"highest_filled": -9.09, "lowest_empty": -1.75}}}}, "precursor_on_the_clean_surfaces": {"W(110)": {"cell": "1.13 nm², 64 atoms before the gas, 3×3 k-points and 510 eV", "whole_molecule": {"held_by": "4 bonds between its Hf and the face's W and 3 bonds between its Cl and the face's W", "shortest_distances_Å": {"its Hf to the face's W": 2.76, "its Cl to the face's W": 2.51}, "its_most_stretched_bond": "Hf–Cl, by 10%", "bader_charge_of_the_bound_molecule_e": -0.65, "binding_energy_eV": {"r²SCAN+rVV10": -3.09, "rev-vdW-DF2": -2.74, "optB88-vdW": -2.7, "spread": "0.39 eV (13%)"}, "vibrations": "calculated", "desorption": {"log10_prefactor_per_second_at_250_C": 17.4, "log10_rate_constant_per_second": {"r²SCAN+rVV10": [-18.1, -11.3, -6.7], "rev-vdW-DF2": [-14.0, -8.0, -3.9], "optB88-vdW": [-13.5, -7.6, -3.6], "spread": [4.6, 3.7, 3.1]}}}, "fastest_reaction_by_r²SCAN+rVV10_at_250_C": {"equation": "HfCl₄ → HfCl₃* + Cl*", "doubts": ["Some of these results are doubtful; see the notes after them."], "sort": "scission of its Hf–Cl bond", "lengths_at_its_top_Å": {"Hf–Cl, parting": 3.27}, "bader_charge_of_the_gas's_atoms_at_its_end_e": -1.16, "reaction_energy_eV": {"rev-vdW-DF2": -2.66, "optB88-vdW": -2.48}, "vibrations": "calculated", "log10_prefactor_per_second_at_250_C": 12.2, "notes_on_the_results": {"doubts": ["By r²SCAN+rVV10 at 250 °C its product mostly falls back, so its rate rests on the assumed further step, and would be higher if that is quicker, as when its parts move apart on the metal or one of them desorbs."]}}}, "SiO₂": {"cell": "1.45 nm², 101 atoms before the gas, 1×1 k-points and 540 eV", "whole_molecule": {"held_by": "2 bonds between its Hf and the face's O and 2 hydrogen bonds between its Cl and the face's H", "shortest_distances_Å": {"its Hf to the face's O": 2.32, "its Cl to the face's H": 2.36}, "its_most_stretched_bond": "Hf–Cl, by 6%", "bader_charge_of_the_bound_molecule_e": -0.04, "binding_energy_eV": {"r²SCAN+rVV10": -1.32, "rev-vdW-DF2": -1.03, "optB88-vdW": -1.28, "HSE06-D3(BJ)": -1.36, "ωB97M-V": -1.44, "spread": "0.41 eV (31%)"}, "vibrations": "calculated", "desorption": {"log10_prefactor_per_second_at_250_C": 17.4, "log10_rate_constant_per_second": {"r²SCAN+rVV10": [3.0, 5.7, 7.6], "rev-vdW-DF2": [6.4, 8.5, 9.9], "optB88-vdW": [3.5, 6.2, 8.0], "HSE06-D3(BJ)": [2.5, 5.4, 7.3], "ωB97M-V": [1.6, 4.6, 6.7], "spread": [4.8, 3.9, 3.2]}}}, "fastest_reaction_by_r²SCAN+rVV10_at_250_C": {"equation": "O–H* + HfCl₄ → O–HfCl₃* + HCl", "sort": "exchange of its Cl with the face's O–H", "lengths_at_its_top_Å": {"O–H, parting": 1.39, "H–Cl, forming": 1.43, "Hf–O, forming": 2.1}, "reaction_energy_with_the_by_product_in_the_gas_eV": {"r²SCAN+rVV10": -0.56, "rev-vdW-DF2": -0.43, "optB88-vdW": -0.59, "HSE06-D3(BJ)": -0.66, "ωB97M-V": -0.67, "spread": "0.24 eV (43%)"}, "desorption_barrier_of_the_by_product_eV": {"r²SCAN+rVV10": 0.5, "rev-vdW-DF2": 0.4, "optB88-vdW": 0.49, "HSE06-D3(BJ)": 0.43, "ωB97M-V": 0.49, "spread": "0.10 eV (20%)"}, "vibrations": "calculated", "log10_prefactor_per_second_at_250_C": 12.5}}}, "inhibitor_on_the_clean_surfaces": {"W(110)": {"cell": "1.13 nm², 64 atoms before the gas, 3×3 k-points and 540 eV", "whole_molecule": {"held_by": "10 bonds between its C and the face's W and 1 bond between its O and the face's W", "shortest_distances_Å": {"its C to the face's W": 2.17, "its O to the face's W": 2.11}, "its_most_stretched_bond": "C–C, by 7%", "bader_charge_of_the_bound_molecule_e": -1.47, "binding_energy_eV": {"r²SCAN+rVV10": -4.45, "rev-vdW-DF2": -3.86, "optB88-vdW": -3.56, "spread": "0.89 eV (20%)"}, "vibrations": "calculated", "desorption": {"log10_prefactor_per_second_at_250_C": 20.4, "log10_rate_constant_per_second": {"r²SCAN+rVV10": [-33.6, -23.3, -16.3], "rev-vdW-DF2": [-26.6, -17.6, -11.5], "optB88-vdW": [-23.0, -14.7, -9.1], "spread": [10.6, 8.6, 7.2]}}}, "fastest_reaction_by_r²SCAN+rVV10_at_250_C": {"equation": "PhPO₃H₂ → C₆H₆O₃P* + H*, by O–H scission", "doubts": ["Some of these results are doubtful; see the notes after them."], "sort": "scission of its O–H bond", "lengths_at_its_top_Å": {"O–H, parting": 1.16}, "bader_charge_of_the_gas's_atoms_at_its_end_e": -2.5, "reaction_energy_eV": {"r²SCAN+rVV10": -6.34, "rev-vdW-DF2": -5.6, "optB88-vdW": -5.31, "spread": "1.03 eV (16%)"}, "vibrations": "calculated", "notes_on_the_results": {"doubts": ["Its reaction energy is that of a lower form of the product, to which no way was calculated."]}}, "other_reactions": [{"equation": "PhPO₃H₂ → C₆H₆O₃P* + H*, by C–H scission", "r²SCAN+rVV10": {"reaction_energy_eV": -4.58}}]}, "SiO₂": {"cell": "1.45 nm², 101 atoms before the gas, 1×1 k-points and 540 eV", "whole_molecule": {"held_by": "2 hydrogen bonds between its O and the face's H and 1 hydrogen bond between its H and the face's O", "shortest_distances_Å": {"its O to the face's H": 1.65, "its H to the face's O": 1.83}, "bader_charge_of_the_bound_molecule_e": 0.06, "binding_energy_eV": {"r²SCAN+rVV10": -1.68, "rev-vdW-DF2": -1.58, "optB88-vdW": -1.89, "HSE06-D3(BJ)": -1.85, "ωB97M-V": -1.7, "spread": "0.31 eV (18%)"}, "vibrations": "calculated", "desorption": {"log10_prefactor_per_second_at_250_C": 19.8, "log10_rate_constant_per_second": {"r²SCAN+rVV10": [0.8, 4.5, 6.9], "rev-vdW-DF2": [2.1, 5.5, 7.8], "optB88-vdW": [-1.7, 2.5, 5.2], "HSE06-D3(BJ)": [-1.1, 2.9, 5.6], "ωB97M-V": [0.6, 4.3, 6.8], "spread": [3.8, 3.0, 2.6]}}}, "fastest_reaction_by_r²SCAN+rVV10_at_250_C": {"equation": "OH* + PhPO₃H₂ → C₆H₆O₃P* + H₂O", "sort": "condensation of its O–H with the face's O–H group", "lengths_at_its_top_Å": {"O–H, parting": 1.24, "Si–O, parting": 1.81, "H–O, forming": 1.17, "Si–O, forming": 1.78}, "reaction_energy_with_the_by_product_in_the_gas_eV": {"r²SCAN+rVV10": -0.62, "rev-vdW-DF2": -0.54, "optB88-vdW": -0.76, "HSE06-D3(BJ)": -0.76, "ωB97M-V": -0.68, "spread": "0.22 eV (35%)"}, "desorption_barrier_of_the_by_product_eV": {"r²SCAN+rVV10": 0.7, "rev-vdW-DF2": 0.63, "optB88-vdW": 0.66, "HSE06-D3(BJ)": 0.65, "ωB97M-V": 0.66, "spread": "0.07 eV (10%)"}, "vibrations": "calculated", "log10_prefactor_per_second_at_250_C": 12.4}, "other_reactions": [{"equation": "PhPO₃H₂ → C₆H₆O₃P* + H*, by O–H scission, opening one of the face's Si–O bonds", "doubts": ["Some of these results are doubtful; see the notes after them."], "r²SCAN+rVV10": {"reaction_energy_eV": -1.33}, "notes_on_the_results": {"doubts": ["At 250 °C its product mostly falls back.", "Its reaction energy is that of a lower form of the product, to which no way was calculated."]}}]}}, "inhibitor_layers": {"W(110)": {"form": "a layer of PC₆H₆O₃ from PhPO₃H₂, held by C–W and O–W bonds (PhPO₃H₂ → PC₆H₆O₃* + ½ H₂)", "molecules_in_the_cell": 3, "molecules_per_nm2": 2.0, "height_Å": 4.6, "bonds_to_the_face": {"O–W": {"for_each_molecule": 2.0, "mean_Å": 2.12}, "P–W": {"for_each_molecule": 1.0, "mean_Å": 3.07}, "C–W": {"for_each_molecule": 9.7, "mean_Å": 2.43}}, "share_of_the_face_hidden_from_above": 0.9, "widest_opening_from_above_Å": 2.0, "widest_opening_with_one_missing_Å": 6.1, "energy_of_adding_the_first_eV": {"r²SCAN+rVV10": -5.32, "rev-vdW-DF2": -4.81, "optB88-vdW": -4.61, "spread": "0.71 eV (13%)"}}, "SiO₂": {"form": "a layer of PC₆H₆O₃ from PhPO₃H₂, held by O–Si bonds, in place of some of the face's OH (PhPO₃H₂ + OH* → PC₆H₆O₃* + H₂O)", "molecules_in_the_cell": 5, "molecules_per_nm2": 3.4, "height_Å": 4.3, "bonds_to_the_face": {"O–Si": {"for_each_molecule": 1.0, "mean_Å": 1.62}}, "hydrogen_bonds": {"the face's O–H to its O": {"for_each_molecule": 0.2, "mean_Å": 1.66}}, "share_of_the_face_hidden_from_above": 0.96, "widest_opening_from_above_Å": 1.3, "widest_opening_with_one_missing_Å": 2.3, "face's_protons_left_in_the_cell": {"O–H": 1}, "energy_of_adding_the_first_eV": {"r²SCAN+rVV10": -0.96, "rev-vdW-DF2": -0.91, "optB88-vdW": -1.02, "HSE06-D3(BJ)": -1.08, "ωB97M-V": -0.93, "spread": "0.17 eV (18%)"}, "loss_by_heat": {"equation": "C₆H₆O₃P* + H* → PhPO₃H₂", "doubts": ["Some of these results are doubtful; see the notes after them."], "note": "In r²SCAN+rVV10 its top is crossed far faster than this, and the rate is set by the escape of what leaves.", "reaction_energy_with_the_by_product_adsorbed_eV": {"r²SCAN+rVV10": 1.91, "rev-vdW-DF2": 1.59, "optB88-vdW": 1.67, "HSE06-D3(BJ)": 1.79, "ωB97M-V": 1.79, "spread": "0.32 eV (17%)"}, "vibrations": "estimated", "notes_on_the_results": {"doubts": ["Its saddle is very loose, or another motion's.", "The layer is crowded, in that its weakest molecule gains 0.4 eV less than a lone one in r²SCAN+rVV10. Any one molecule's loss can relieve that, so a fast loss may only thin the layer."]}}}}, "precursor_on_a_full_layer": {"W(110)": {"cell": "1.48 nm², with 132 atoms in the slab and its layer, 2×2 k-points and a cutoff of 540 eV", "whole_molecule": {"held_by": "bonding of its Hf to an inhibitor's O and hydrogen bonding of its Cl to an inhibitor's H", "shortest_distances_Å": {"its Cl to an inhibitor's H": 2.5, "its Hf to an inhibitor's O": 2.25}, "height_of_its_Hf_above_the_undisturbed_layer's_highest_heavy_atom_Å": 0.5, "bader_charge_of_the_bound_molecule_e": -0.09, "binding_energy_eV": {"r²SCAN+rVV10": -1.51, "rev-vdW-DF2": -1.14, "optB88-vdW": -1.33, "spread": "0.37 eV (25%)"}, "vibrations": "estimated", "desorption": {"log10_prefactor_per_second_at_250_C": 18.3, "log10_rate_constant_per_second": {"r²SCAN+rVV10": [1.0, 4.3, 6.6], "rev-vdW-DF2": [5.4, 7.9, 9.5], "optB88-vdW": [3.2, 6.1, 8.0], "spread": [4.4, 3.6, 2.9]}}}, "fastest_reaction_by_r²SCAN+rVV10_at_250_C": {"equation": "[C₆H₅O₃P]H* + HfCl₄ → [C₆H₅O₃P]HfCl₃* + HCl, where the inhibitor's group is in square brackets", "sort": "an attack at the inhibitor's own O–H", "lengths_at_its_top_Å": {"O–H, parting": 1.45, "H–Cl, forming": 1.42, "Hf–O, forming": 2.13}, "reaction_energy_with_the_by_product_in_the_gas_eV": {"r²SCAN+rVV10": -0.35, "rev-vdW-DF2": -0.19, "optB88-vdW": -0.32, "spread": "0.16 eV (46%)"}, "desorption_barrier_of_the_by_product_eV": {"r²SCAN+rVV10": 0.52, "rev-vdW-DF2": 0.4, "optB88-vdW": 0.46, "spread": "0.12 eV (23%)"}, "vibrations": "estimated", "log10_prefactor_per_second_at_250_C": 13.1}, "other_reactions": [{"equation": "HfCl₄ → HfCl₃* + Cl*", "r²SCAN+rVV10": {"reaction_energy_eV": -1.28}, "notes_on_the_results": {"doubts": ["At 250 °C its product mostly falls back."]}}]}, "SiO₂": {"cell": "1.45 nm², with 171 atoms in the slab and its layer, 1×1 k-points and a cutoff of 540 eV", "doubts": ["Some of these results are doubtful; see the notes after them."], "whole_molecule": {"held_by": "bonding of its Hf to an inhibitor's O and hydrogen bonding of its Cl to an inhibitor's H", "shortest_distances_Å": {"its Cl to an inhibitor's H": 2.01, "its Hf to an inhibitor's O": 2.11}, "height_of_its_Hf_above_the_undisturbed_layer's_highest_heavy_atom_Å": -1.2, "bader_charge_of_the_bound_molecule_e": -0.09, "binding_energy_eV": {"r²SCAN+rVV10": -1.53, "rev-vdW-DF2": -1.15, "optB88-vdW": -1.5, "HSE06-D3(BJ)": -1.57, "ωB97M-V": -1.82, "spread": "0.67 eV (44%)"}, "vibrations": "estimated", "desorption": {"log10_prefactor_per_second_at_250_C": 18.0, "log10_rate_constant_per_second": {"r²SCAN+rVV10": [-0.3, 3.2, 5.5], "rev-vdW-DF2": [4.2, 6.8, 8.6], "optB88-vdW": [0.0, 3.4, 5.8], "HSE06-D3(BJ)": [-0.8, 2.8, 5.3], "ωB97M-V": [-3.8, 0.4, 3.2], "spread": [8.0, 6.4, 5.4]}}}, "fastest_reaction_by_r²SCAN+rVV10_at_250_C": {"equation": "[C₆H₅O₃P]H* + HfCl₄ → [C₆H₅O₃P]HfCl₃* + HCl, where the inhibitor's group is in square brackets", "doubts": ["Some of these results are doubtful; see the notes after them."], "sort": "an attack at the inhibitor's own O–H, with the precursor bonding to that group's free O", "reaction_energy_with_the_by_product_in_the_gas_eV": {"r²SCAN+rVV10": 0.28, "rev-vdW-DF2": 0.44, "optB88-vdW": 0.14, "HSE06-D3(BJ)": 0.19, "ωB97M-V": -0.04, "spread": "0.48 eV (171%)"}, "vibrations": "estimated", "notes_on_the_results": {"doubts": ["Its energy rises all the way to its products, with no transition state.", "Its product's acid group has another O that could also bond to the Hf. That chelate wasn't searched for, and may be lower.", "In the learned potential its products didn't keep the equation's bonds while they lay together on the surface, so only their energy apart is given.", "Other bonds changed too, or an inhibitor was pushed up, and the energies include that."]}}, "notes_on_the_results": {"doubts": ["A proton of the surface has already moved in the bound state, from which no path was searched, so a barrier from it is an upper limit, and a rate that waits on it a lower one.", "Other bonds changed too, or an inhibitor was pushed up, and the energies include that."]}}}, "precursor_on_a_layer_with_one_molecule_missing": {"W(110)": {"cell": "1.48 nm², with 116 atoms in the slab and its layer, 2×2 k-points and a cutoff of 540 eV", "not_searched": ["No further reaction was searched, since in the learned potential the precursor reacts freely with the face itself."], "whole_molecule": {"held_by": "bonding of its Hf to the face's W and bonding of its Cl to the face's W", "shortest_distances_Å": {"its Cl to the face's W": 2.58, "its Hf to the face's W": 2.64}, "height_of_its_Hf_above_the_undisturbed_layer's_highest_heavy_atom_Å": -1.8, "bader_charge_of_the_bound_molecule_e": -0.75, "binding_energy_eV": {"r²SCAN+rVV10": -3.18, "rev-vdW-DF2": -2.73, "optB88-vdW": -2.76, "spread": "0.45 eV (14%)"}, "vibrations": "estimated", "desorption": {"log10_prefactor_per_second_at_250_C": 18.3, "log10_rate_constant_per_second": {"r²SCAN+rVV10": [-18.8, -11.7, -6.9], "rev-vdW-DF2": [-13.5, -7.4, -3.3], "optB88-vdW": [-13.8, -7.7, -3.5], "spread": [5.3, 4.3, 3.6]}}}, "fastest_reaction_by_r²SCAN+rVV10_at_250_C": {"equation": "HfCl₄ → its products* (Hf–Cl parted)", "doubts": ["Some of these results are doubtful; see the notes after them."], "sort": "the reaction of a pose as DFT relaxed it", "reaction_energy_eV": {"r²SCAN+rVV10": -3.85, "rev-vdW-DF2": -3.35, "optB88-vdW": -3.28, "spread": "0.57 eV (15%)"}, "vibrations": "estimated", "notes_on_the_results": {"doubts": ["No barrier was found on the path to its product, so its rate is an upper limit.", "That nothing hinders its way from the gas is the learned potential's finding alone."]}}, "other_reactions": [{"equation": "HfCl₄ → HfCl₃* + Cl*", "doubts": ["Some of these results are doubtful; see the notes after them."], "r²SCAN+rVV10": {"reaction_energy_eV": -3.7}, "notes_on_the_results": {"doubts": ["Other bonds changed too, or an inhibitor was pushed up, and the energies include that."]}}]}, "SiO₂": {"cell": "1.45 nm², with 157 atoms in the slab and its layer, 1×1 k-points and a cutoff of 540 eV", "whole_molecule": {"held_by": "bonding of its Hf to an inhibitor's O", "shortest_distances_Å": {"its Hf to an inhibitor's O": 2.1}, "height_of_its_Hf_above_the_undisturbed_layer's_highest_heavy_atom_Å": -1.5, "bader_charge_of_the_bound_molecule_e": -0.08, "binding_energy_eV": {"r²SCAN+rVV10": -1.87, "rev-vdW-DF2": -1.65, "optB88-vdW": -1.96, "HSE06-D3(BJ)": -2.02, "ωB97M-V": -2.0, "spread": "0.37 eV (20%)"}, "vibrations": "estimated", "desorption": {"log10_prefactor_per_second_at_250_C": 18.0, "log10_rate_constant_per_second": {"r²SCAN+rVV10": [-4.3, -0.1, 2.8], "rev-vdW-DF2": [-1.8, 2.0, 4.6], "optB88-vdW": [-5.4, -0.9, 2.1], "HSE06-D3(BJ)": [-6.1, -1.5, 1.6], "ωB97M-V": [-5.9, -1.3, 1.8], "spread": [4.3, 3.5, 3.0]}}}, "other_reactions": [{"equation": "O–H* + HfCl₄ → O–HfCl₃* + HCl", "r²SCAN+rVV10": {"reaction_energy_with_the_by_product_in_the_gas_eV": -0.64}}]}}, "comparison": {"about": "These are calculated steps on ideal slabs, and no forecast of whether or where a film grows, even where the methods agree. A rule that we built on such steps called 22 of 50 published cases of selective deposition rightly (44%), where always saying “no selectivity” gets 25. What follows comes from the same states as the rates above. The precursor's uptake is how often an empty site gains it for at least a second. Where the bound molecule stays that long, every collision is assumed to count, less any that a calculated saddle before that state turns back. Otherwise it's the collisions times the chance of its likeliest reaction that leaves its central atom there. It has a range where a product can fall back or carry that atom off, or where the whole molecule, if it ignored its neighbours, would fill most sites but leaves within a second, as the further step that uses that state up takes a second or no time. Where r²SCAN+rVV10 has a by-product leave within that second, its calculated exit is the further step, and gives no range. By our own criterion the inhibitor stays where a lone molecule takes the layer's form within 100 s at 100 Pa, and then can't return to the gas within a second. A form that loses an H to a metal, or an acidic one to a bare metallic nitride's N or a metal's adsorbed O (whose hop to the metal is assumed), stays instead unless it's over 0.2 eV uphill in free energy, with that H adsorbed or gone as H₂ at 0.1 Pa, and always where we lack the H's energy. The layer is then taken to be complete, unless heat removes one of its molecules, or takes one over the top of a scission on a metal (other than a β hydrogen's), within a second, which may only thin it, and the precursor then has no rate. Nor has it where a form that wouldn't last crosses such a top, or loses one of two fragments other than H, sooner than it returns to the gas. Otherwise, where no form stays the surface is taken to be clean, though a few molecules may still break there, and where only another form does, whose layer wasn't calculated, the precursor has no rate. A layer is full by our own cut-off on what a further molecule gains, and a missing molecule's site is as it was before the inhibitor came. Further bonds, cross-links and reactions of a molecule's leftover ligands are left out, and only a few sorts of loss were searched. A form that has given off a by-product is assumed not to return, though on a hydroxylated oxide it might, by taking a neighbouring OH's proton.", "the_inhibitor's_fate": {"W(110)": {"note": "These leave out its decomposition, which has no calculated rate.", "r²SCAN+rVV10": ["stays unless it decomposes", "stays unless it decomposes", "stays unless it decomposes"], "rev-vdW-DF2": ["stays unless it decomposes", "stays unless it decomposes", "stays unless it decomposes"], "optB88-vdW": ["stays unless it decomposes", "stays unless it decomposes", "stays unless it decomposes"]}, "SiO₂": {"r²SCAN+rVV10": ["stays", "stays", "stays"], "rev-vdW-DF2": ["stays", "stays", "stays unless it decomposes"], "optB88-vdW": ["stays", "stays", "stays"], "HSE06-D3(BJ)": ["stays", "stays", "stays"], "ωB97M-V": ["stays", "stays", "stays"]}}, "log10_of_the_precursor's_uptake_on_W(110)_over_that_on_SiO₂": {"without the inhibitor": {"r²SCAN+rVV10": [0.0, 0.0, 0.0], "rev-vdW-DF2": [0.1, 0.4, 1.0], "optB88-vdW": [0.0, 0.0, 0.1], "spread": [0.1, 0.4, 1.0]}}, "at_250_C": {"the inhibitor": "By r²SCAN+rVV10, on W(110) the inhibitor stays unless it decomposes, and on SiO₂ it stays. On W(110) one more molecule would still lower the free energy, by about 1.0 eV, so a real layer is probably denser, and may block better. On W(110) no rate is given for the layer's loss by heat or H₂O. On SiO₂ no rate is given for the layer's loss by H₂O.", "without the inhibitor": "By r²SCAN+rVV10, on W(110) the precursor binds by 3.1 eV and stays, and is assumed to be taken up at every collision, which is an upper limit, as any barrier on its way in is left out. On SiO₂ the precursor is taken up by reacting (O–H* + HfCl₄ → O–HfCl₃* + HCl), at about 10^4 s⁻¹. Its calculated uptake is within tenfold on the two by all 3 methods. It's over 1 s⁻¹ on both by all 3 methods."}}}